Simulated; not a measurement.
{"formula": "Y4IrSeS2", "space_group": "P2/m", "property": "orbital make-up of the electronic states", "method": {"name": "r²SCAN, with Löwdin's projections of the states", "program": "our DFT code", "known_error": "In our tests on 61 crystals, our DFT code and VASP agreed within 0.05 eV on a centre and 1 point on a share nine times in ten, but another choice of orbitals often changes a share by 10 to 60% of itself, and typically moves a centre by 0.1 eV, or by 0.3 for an early metal's d and 0.7 for a metal's p."}, "notes": ["Our DFT code projects the states on free atoms' orbitals, made orthogonal by Löwdin's method, and our own script averages over energy, so counts and shares are approximate.", "A shell's centre is the mean energy of the middle 80% of its filled states, over all its element's atoms, and its marks are the means around their 10% and 90% points. Its count includes its share of the bonds, so a formally empty shell has one too.", "Energies are from the Fermi level, and states are counted down to −12 eV, or −17 for Y 4d, Se 4p and S 3p. A shell may have gaps between its marks, so its centre is a mean and needn't be a level. Weight in a distant band can pull a mark far out, and the centre too.", "Densities of states are of both spins, and are converged to about 5%, except beside narrow peaks and in dips. Those at the Fermi level are averaged over about 0.1 eV, so beside a steep edge they take in its tail.", "The rest of the states lies in shells that aren't named, such as most elements' outer s, or in no orbital, as between the atoms. Most metals' empty p shells aren't projected on, so their neighbours' counts and shares take in part of that weight.", "The d shell of Y is wide enough to take in part of the neighbours' states, so its weight in the filled states and at the Fermi level can be too high.", "These states are calculated without spin–orbit coupling, which would split Ir 5d and Se 4p."], "structure": {"cell": {"a": 6.998, "b": 3.955, "c": 7.026, "beta": 108.98}, "sites": [["Y", "2m", 0.2514, 0, 0.7667], ["Y", "2n", 0.24, 0.5, 0.2321], ["Ir", "1a", 0, 0, 0], ["Se", "1f", 0, 0.5, 0.5], ["S", "1e", 0.5, 0.5, 0], ["S", "1g", 0.5, 0, 0.5]], "relaxed_in": "r²SCAN", "starting_structure": "a calculated one from the Alexandria database"}, "values": {"filled_shells": {"Y 4d": {"electrons_per_atom": 2.0, "centre_eV": -3.32, "lower_mark_eV": null, "upper_mark_eV": -0.2}, "Ir 5d": {"electrons_per_atom": 8.1, "centre_eV": -2.64, "lower_mark_eV": -3.4, "upper_mark_eV": -2.2}, "Se 4p": {"electrons_per_atom": 4.6, "centre_eV": -4.74, "lower_mark_eV": -5.9, "upper_mark_eV": -3.5}, "S 3p": {"electrons_per_atom": 4.7, "centre_eV": -4.91, "lower_mark_eV": -5.9, "upper_mark_eV": -3.6}}, "states_at_the_fermi_level_per_eV_per_atom": 0.66, "mean_states_per_eV_per_atom_in_ranges_from_the_fermi_level": {"−1.5 to 0 eV": 0.25, "−0.3 to 0 eV": 0.65, "0 to 0.3 eV": 0.59, "0 to 1.5 eV": 0.49}, "shares_at_the_fermi_level_percent": {"Y 4d": 74, "Ir 5d": 5, "S 3p": 3, "Se 4p": 2, "the rest": 15}, "states_at_the_fermi_level_per_eV_per_atom_of_its_element": {"Y 4d": 0.98, "Ir 5d": 0.28, "Se 4p": 0.09, "S 3p": 0.083}}, "ground_state": {"method": "r²SCAN", "program": "our DFT code", "energy_above_hull_meV_per_atom": 45, "magnetic_order": "none"}, "notes_on_the_results": {"notes": ["Part of Y 4d lies far down, among the s bands, which pull its lower mark down to −8.9 eV, so that isn't given as a value.", "Within 1.5 eV of the Fermi level the density of states, per eV and atom and averaged over about 0.1 eV, is highest (0.67) at +0.05 eV. It stays above half of that from −0.53 to +0.62 eV. Unaveraged, it is under 0.002, as in a gap or a very light band, from about −1.58 to −1.03 eV."]}, "run_times": {"this_property": ["Our DFT code, r²SCAN single point with density of states (8 atoms, 324 k-points, 1,700-point k-mesh for the density of states): 32 s on 16 vCPUs (AMD EPYC)."]}}